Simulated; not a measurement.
{"formula": "Rb2ZrF6", "space_group": "P-3m1", "property": "the optical frequencies, with the atoms that move in each", "method": {"name": "lattice dynamics at Γ, starting from the crystal as relaxed in revPBE", "program": "our DFT code", "run_in": "revPBE", "as_run": ["Our DFT code calculated the vibrations at Γ by perturbation theory in revPBE, for the relaxed crystal."], "in_general": "The harmonic frequencies at the zone centre of the primitive cell are calculated in the ground state's own method and magnetic order, for a metal or an insulator. They leave out the longitudinal shift, anharmonicity and the rest of the zone, so they can't show that a crystal is stable. Against 15 or more crystals' measurements, r²SCAN's and HSE06's highest frequency was typically 2 or 3% off, more if soft. Our DFT code gives the force constants, or VASP the forces on displaced atoms, from which our own scripts take them. The scripts impose the crystal's symmetry and the acoustic sum rule, and find the modes.", "caveats": ["An imaginary frequency means that in revPBE the crystal would distort along that vibration."]}, "notes": ["Our DFT code calculated the vibrations at Γ by perturbation theory in revPBE, for the relaxed crystal."], "caution": "Some of these results are doubtful; see the notes after them.", "structure": {"cell": {"a": 6.426, "c": 5.175}, "sites": [["Rb", "2d", "1/3", "2/3", 0.3174], ["Zr", "1a", 0, 0, 0], ["F", "6i", 0.1525, 0.8475, 0.7815]], "relaxed_in": "revPBE", "starting_structure": "a measured one from the Crystallography Open Database"}, "values": {"lowest_optical_vibration_at_Γ_in_cm⁻¹": -37, "highest_vibration_at_Γ_without_the_longitudinal_shift_in_cm⁻¹": 539}, "notes_on_the_results": {"notes": ["Optical vibrations at Γ in cm⁻¹, each with the element that has the largest share of its kinetic energy: 37i (100% F), 36 (54% Rb), 43 (100% Rb), 49 (×2, 53% Rb), 50 (×2, 85% F), 62 (×2, 85% Rb), 126 (100% F), 127 (×2, 99% F), 179 (66% F), 210 (×2, 68% F), 222 (×2, 99% F), 236 (100% F), 423 (×2, 100% F), 452 (74% F), 458 (×2, 69% F), 539 (100% F). In a polar crystal these are the transverse frequencies.", "An imaginary frequency means that in revPBE the crystal would distort along that vibration. Moving the atoms along the vibration at 37i cm⁻¹ would lower the space group to P-3.", "With an imaginary vibration, no element's frequency in step with its copies is given, nor the root mean square of all."]}, "run_times": {"this_calculation": ["Our DFT code, revPBE DFPT Γ-point phonons with their ground state (9 atoms, 60 k-points): 34 s on 4 vCPUs (AMD EPYC)."]}}